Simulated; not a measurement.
{"molecule": "HfI4", "what": "How hafnium tetraiodide ionises, takes up an electron and breaks into ions, in the gas", "formula": "HfI4", "about": "Each species is calculated as one molecule in vacuum, in its lowest form found. Molecules are chosen to fill series, and some have never been made.", "series": ["The ions of MI4, in the gas", "The ions of HfX4, in the gas", "The ions of HfCl₄₋ₙIₙ, in the gas", "The ions of HfIₙ, in the gas", "The ions of HfI₄₋ₙ(NMe2)ₙ, in the gas", "Ions by the loss of I from MI4, in the gas", "Ions by the loss of X from HfX4, in the gas", "Ions by the loss of I from HfIₙ, in the gas"], "method": {"program": "PySCF 2.15.1, with density fitting. Our own code converges most of its orbitals, by direct minimisation, moves the atoms, and does some of its sums in a faster order.", "structures": "Relaxed in ωB97X-D3(BJ) and def2-TZVP (def2-SVP on C and H past 12 atoms), with core potentials beyond Kr, and with diffuse s and p functions for an anion. Differences of its forces gave the harmonic vibrations. Hirshfeld's charges and spins rest on spherical, spin-restricted Hartree–Fock atoms in their ground configurations, with fractional fillings.", "search": "A neutral's shapes, conformers and spins were searched with the learned potential OrbMol-v2, and then with DFT. Each ion was relaxed in its likely spins, first in def2-SVP, from the neutral's structure, from forms that the potential proposed and, with up to 8 atoms, from stretched and bent ones. It's the lowest form that any start reached, even if its bonds changed. Other isomers weren't searched for, and may lie lower.", "energies": "Differences of single points on those structures, with all electrons and scalar relativity (X2C), in x2c-TZVPPall with diffuse s, p and d functions (on H, x2c-TZVPall with a diffuse s). Each electronic state is the lowest found in ωB97X-D3(BJ), and the other methods start from it. Open shells are unrestricted, and so is a singlet where that was found to lower it. The main method is ωB97M-V, whose VV10 term is added after convergence, and B2GP-PLYP is a double hybrid. Each species has the spin that is lowest in ωB97M-V, unless all three other functionals put another lower. PBE0, and r²SCAN more so, tend to spread a hole or an extra electron too widely, which makes such ions too stable. An anion counts only if it holds its electron, in ωB97M-V and at its own structure, since the energy of one that doesn't depends on the basis.", "CCSD(T)": "On BHandHLYP's determinant of the same state, in x2c-QZVPPall with diffuse s to f functions (on H, x2c-TZVPPall with diffuse s and p). The empty orbitals are cut to the natural ones with fillings over about 10⁻⁴, and MP2 adds the rest. The valence is correlated, with the outer core of groups 1 to 12 and the filled d shell of groups 13 and 14. It isn't extrapolated to a complete basis.", "shared_terms": "Every method's value includes the same spin–orbit shift, from two-component X2C with Boettger's screening, in a split-valence basis, with 30% exact and 70% non-collinear Slater exchange, whose spin part is scaled where a transition metal's spin would otherwise change. In tests that scaling itself lowered a state by up to 0.14 eV (2% of an ionisation energy), and which states had it isn't recorded. The shift can also miss much of a degenerate level's lowering, which matters most in small radicals of heavy metals. Adiabatic values and thresholds are for 0 K, with the same unscaled zero-point energies. Vertical ones have none. An affinity is positive where the anion lies below the neutral.", "neutrals_whose_search_was_refined_in_PBE0-D3(BJ)_in_dft": ["HfI4", "HfI3"]}, "checks_against_measurements": ["On 24 measured vertical ionisation energies of transition metals' compounds (d⁰ and d¹⁰ halides and oxides, metallocenes and two carbonyls), ωB97M-V is off by a mean of 0.22 eV (2.3%), which passes the limit of 5% that was set beforehand, as do its trends. It had no case like this one, so this counts as unchecked.", "On 23 measured adiabatic ionisation energies of transition metals' compounds (small oxides, carbonyls, Cp compounds and three monofluorides), ωB97M-V is off by a mean of 0.22 eV (2.9%), which passes the limit of 5% that was set beforehand, as do its trends. It had no case like this one, so this counts as unchecked.", "On 36 measured adiabatic electron affinities of transition metals' compounds (mostly oxides and carbonyls, with only two halides), ωB97M-V is off by a mean of 0.20 eV (9.8%), which passes the limit of 12% that was set beforehand, as do its trends. It had no case like this one, so this counts as unchecked.", "On 14 measured vertical detachment energies (two thirds of them of metal halides' closed-shell anions), ωB97M-V is off by a mean of 0.13 eV (2.7%), but that is too few to judge. It gave no value for 1 more. Its mean signed error is -2.0%, and its largest is 0.22 eV. Its differences between related molecules are 17% off, and 5 of the 5 that are clearly not zero have the right sign. The other methods' mean errors are PBE0-D3(BJ) 11.1% on 14, r²SCAN-D4 15.0% on 14, B2GP-PLYP-D3(BJ) 5.4% on 14, CCSD(T) 1.2% on 14.", "On 16 measured thresholds of dissociative ionisation (of halomethanes, three hydrides and three carbonyls), ωB97M-V is off by a mean of 0.25 eV (2.1%), which passes the limit of 3% that was set beforehand, as do its trends. It had no case like this one, so this counts as unchecked.", "Vertical affinities and the other thresholds have no check of their own."], "check_of_the_search": "120 of these molecules, of up to 25 atoms, were drawn at random and calculated again from other starts, with twice the search. Of 63 main-group ones, 59 kept their ionisation energies and adiabatic affinity within 0.05 eV (about 0.5% of an ionisation energy), and in 1 a value changed by over 0.2 eV or only one search found the ion. Of 57 with a transition metal, 54 kept their ionisation energies and adiabatic affinity within 0.05 eV (about 0.5% of an ionisation energy), and in none a value changed by over 0.2 eV or only one search found the ion.", "check_in_a_second_code": "Psi4 1.11 repeated ωB97M-V's single points for 56 small molecules drawn at random, from its own first guess and with no search for the electronic state. Of 99 adiabatic ionisation energies and affinities, 88 agree within 0.02 eV (about 0.2% of an ionisation energy, or 1% of an affinity), and 9 differ by over 0.1 eV. In 8 of those Psi4's total energies are the higher, as they would be if it stopped in a higher state. The median difference is 0.3 meV. ", "doubts": ["ωB97X-D3(BJ)'s bonds from iodine to heavy atoms are often 1 to 2% shorter than PBE0-D3(BJ)'s, and probably too short and stiff. We estimate that this lowers every method's vertical affinity and detachment energy by about 0.05 eV for each iodine, and by up to 0.3 eV (10 to 17%) in SnI4.", "Some of these results are doubtful; see the notes after them."], "ionisation": {"vertical_ionisation_energy": {"eV": {"ωB97M-V": 9.57, "PBE0-D3(BJ)": 9.17, "r²SCAN-D4": 8.94, "B2GP-PLYP-D3(BJ)": 9.33, "CCSD(T)": 9.46}, "agreement": "They agree on its sign, and span 0.63 eV (7% of ωB97M-V's).", "of_which_eV": {"spin–orbit": -0.26}}, "adiabatic_ionisation_energy": {"eV": {"ωB97M-V": 9.35, "PBE0-D3(BJ)": 9.19, "r²SCAN-D4": 9.18, "B2GP-PLYP-D3(BJ)": 9.26, "CCSD(T)": 9.36}, "agreement": "They agree on its sign, and span 0.18 eV (2% of ωB97M-V's).", "of_which_eV": {"zero-point": 0.0, "spin–orbit": -0.09}}, "the_ion's_relaxation_from_the_neutral's_structure_in_ωB97M-V_eV": -0.39, "the_orbital_that_is_emptied_in_ωB97M-V": {"percent_on": {"I 5p": 100}, "rms_radius_Å": 2.9, "without_that_electron_it_is_a": "doublet"}}, "attachment": {"vertical_electron_affinity": {"eV": {"ωB97M-V": 1.4, "PBE0-D3(BJ)": 1.26, "r²SCAN-D4": 1.19, "B2GP-PLYP-D3(BJ)": 1.07, "CCSD(T)": 1.13}, "agreement": "They agree on its sign, and span 0.33 eV (24% of ωB97M-V's).", "of_which_eV": {"spin–orbit": 0.0}}, "adiabatic_electron_affinity": {"eV": {"ωB97M-V": 1.74, "PBE0-D3(BJ)": 1.59, "r²SCAN-D4": 1.57, "B2GP-PLYP-D3(BJ)": 1.41, "CCSD(T)": 1.55}, "agreement": "They agree on its sign, and span 0.33 eV (19% of ωB97M-V's).", "of_which_eV": {"zero-point": 0.01, "spin–orbit": -0.02}}, "anion's_vertical_detachment_energy": {"eV": {"ωB97M-V": 2.09, "PBE0-D3(BJ)": 1.92, "r²SCAN-D4": 1.89, "B2GP-PLYP-D3(BJ)": 1.74, "CCSD(T)": 1.8}, "agreement": "They agree on its sign, and span 0.35 eV (17% of ωB97M-V's).", "of_which_eV": {"spin–orbit": -0.01}}, "the_ion's_relaxation_from_the_neutral's_structure_in_ωB97M-V_eV": -0.35, "the_extra_electron's_orbital_in_the_relaxed_anion_in_ωB97M-V": {"percent_on": {"Hf 5d": 64, "I 5p": 18, "Hf 6s": 5, "beyond the free atoms' filled and partly filled shells": 12}, "rms_radius_Å": 1.9, "without_that_electron_it_is_a": "singlet"}}, "breaking": {"a_threshold_is": "The least energy that an electron has to bring, for two parts at rest in their lowest forms. An ion can appear later than that, since no barrier or rate of breaking is calculated, and attachment happens only at the molecule's resonances, which aren't calculated either. A negative threshold means that the step gives out energy. To break a bond into neutrals or an ion pair, an electron usually has to excite the molecule first, which can take several eV more than the energy given. Only the breaks that are listed were calculated, and another, such as one within a ligand or the loss of H2 or HX, may need less.", "breaks": [{"parts": [{"species": "HfI3", "name": "hafnium triiodide", "spins": {"HfI3": "doublet", "HfI3⁺": "singlet", "HfI3⁻": "singlet"}, "in_ωB97M-V_eV": {"adiabatic ionisation energy": 7.39, "adiabatic electron affinity": 1.52}}, {"species": "I", "name": "iodine atom", "spins": {"I": "doublet", "I⁺": "triplet", "I⁻": "singlet"}, "in_ωB97M-V_eV": {"adiabatic ionisation energy": 10.32, "adiabatic electron affinity": 2.92}}], "thresholds": [{"bond dissociation energy at 0 K": "HfI4 → HfI3 + I", "eV": {"ωB97M-V": 3.58, "PBE0-D3(BJ)": 3.73, "r²SCAN-D4": 3.7, "B2GP-PLYP-D3(BJ)": 3.9, "CCSD(T)": 3.66}, "agreement": "They agree on its sign, and span 0.32 eV (9% of ωB97M-V's).", "of_which_eV": {"zero-point": -0.02, "spin–orbit": -0.27}}, {"dissociative ionisation": "e⁻ + HfI4 → HfI3⁺ + I + 2 e⁻", "eV": {"ωB97M-V": 10.97, "PBE0-D3(BJ)": 10.98, "r²SCAN-D4": 11.0, "B2GP-PLYP-D3(BJ)": 11.06, "CCSD(T)": 10.93}, "agreement": "They agree on its sign, and span 0.13 eV (1% of ωB97M-V's).", "of_which_eV": {"zero-point": -0.02, "spin–orbit": -0.3}, "dissociation_energy_of_HfI4⁺_into_these_in_ωB97M-V_eV": 1.62}, {"dissociative ionisation": "e⁻ + HfI4 → HfI3 + I⁺ + 2 e⁻", "eV": {"ωB97M-V": 13.9, "PBE0-D3(BJ)": 14.09, "r²SCAN-D4": 14.08, "B2GP-PLYP-D3(BJ)": 14.17, "CCSD(T)": 13.91}, "agreement": "They agree on its sign, and span 0.27 eV (2% of ωB97M-V's).", "of_which_eV": {"zero-point": -0.02, "spin–orbit": -0.48}, "dissociation_energy_of_HfI4⁺_into_these_in_ωB97M-V_eV": 4.55}, {"dissociative attachment": "e⁻ + HfI4 → HfI3⁻ + I", "eV": {"ωB97M-V": 2.06, "PBE0-D3(BJ)": 2.34, "r²SCAN-D4": 2.29, "B2GP-PLYP-D3(BJ)": 2.58, "CCSD(T)": 2.21}, "agreement": "They agree on its sign, and span 0.52 eV (25% of ωB97M-V's).", "of_which_eV": {"zero-point": -0.03, "spin–orbit": -0.3}, "dissociation_energy_of_HfI4⁻_into_these_in_ωB97M-V_eV": 3.8}, {"dissociative attachment": "e⁻ + HfI4 → HfI3 + I⁻", "eV": {"ωB97M-V": 0.65, "PBE0-D3(BJ)": 0.76, "r²SCAN-D4": 0.69, "B2GP-PLYP-D3(BJ)": 0.99, "CCSD(T)": 0.72}, "agreement": "They agree on its sign, and span 0.34 eV (52% of ωB97M-V's).", "of_which_eV": {"zero-point": -0.02, "spin–orbit": 0.04}, "dissociation_energy_of_HfI4⁻_into_these_in_ωB97M-V_eV": 2.4}, {"ion pair": "e⁻ + HfI4 → HfI3⁺ + I⁻ + e⁻", "eV": {"ωB97M-V": 8.04, "PBE0-D3(BJ)": 8.02, "r²SCAN-D4": 7.99, "B2GP-PLYP-D3(BJ)": 8.15, "CCSD(T)": 7.99}, "agreement": "They agree on its sign, and span 0.16 eV (2% of ωB97M-V's).", "of_which_eV": {"zero-point": -0.02, "spin–orbit": 0.01}}]}], "notes": ["In ωB97M-V the lowest dissociative ionisation here is e⁻ + HfI4 → HfI3⁺ + I + 2 e⁻, at 10.97 eV. It's the lowest in the other methods too.", "In ωB97M-V the lowest dissociative attachment here is e⁻ + HfI4 → HfI3 + I⁻, at 0.65 eV. It's the lowest in the other methods too."]}, "structures": [{"species": "HfI4", "spin": "singlet", "in_ωB97X-D3(BJ)": {"parts": [{"part": "Hf", "count": 1, "Hirshfeld_charge_e": 0.39}, {"part": "I", "count": 4, "distances_Å": {"Hf–I": 2.639}, "Hirshfeld_charge_e": -0.1}], "angles_degrees": {"I–Hf–I": [109, 110]}, "zero_point_energy_eV": 0.071, "harmonic_wavenumbers_cm⁻¹": "44 45 52 53 54 180 238 238 238", "atoms_Å": "Hf 0.000 0.000 0.000; I 0.630 -2.559 0.141; I 0.108 0.796 -2.514; I 1.704 1.409 1.441; I -2.444 0.361 0.929"}}, {"species": "HfI4⁺", "spin": "doublet", "⟨S²⟩_in_ωB97M-V": 0.76, "starts_relaxed": {"by the learned potential": 20, "by DFT": 8}, "in_ωB97X-D3(BJ)": {"parts": [{"part": "Hf", "count": 1, "Hirshfeld_charge_e": 0.49, "Hirshfeld_spin": -0.01}, {"part": "I", "count": 2, "distances_Å": {"Hf–I": 2.596}, "Hirshfeld_charge_e": 0.04, "Hirshfeld_spin": 0.01}, {"part": "I", "count": 2, "distances_Å": {"Hf–I": 2.7}, "Hirshfeld_charge_e": 0.21, "Hirshfeld_spin": 0.5}], "angles_degrees": {"I–Hf–I": [74, 115, 116]}, "zero_point_energy_eV": 0.07, "harmonic_wavenumbers_cm⁻¹": "34 37 43 45 90 175 184 255 264", "atoms_Å": "Hf 0.000 0.000 0.000; I 0.505 -2.546 0.045; I -0.721 0.990 -2.406; I 1.630 1.501 1.352; I -2.613 0.650 0.214"}}, {"species": "HfI4⁻", "spin": "doublet", "⟨S²⟩_in_ωB97M-V": 0.75, "starts_relaxed": {"by the learned potential": 20, "by DFT": 8}, "in_ωB97X-D3(BJ)": {"parts": [{"part": "Hf", "count": 1, "Hirshfeld_charge_e": 0.21, "Hirshfeld_spin": 0.79}, {"part": "I", "count": 4, "distances_Å": {"Hf–I": 2.733}, "Hirshfeld_charge_e": -0.3, "Hirshfeld_spin": 0.05}], "angles_degrees": {"I–Hf–I": [101, 102, 126, 127]}, "zero_point_energy_eV": 0.059, "harmonic_wavenumbers_cm⁻¹": "23 44 46 48 49 153 181 201 201", "atoms_Å": "Hf 0.000 0.000 0.000; I 0.332 -2.712 -0.056; I 0.498 0.689 -2.597; I 1.545 1.799 1.357; I -2.382 0.238 1.316"}}], "notes_on_the_results": {"doubts": ["The spin–orbit shift, which is only rough for a transition metal's ions, is 0.48 eV for e⁻ + HfI4 → HfI3 + I⁺ + 2 e⁻.", "The triplet of HfI3⁻ lies too close to its singlet to be sure of its spin.", "In ωB97M-V, HfI3⁻ is a mixture of spins (⟨S²⟩ is 0.46, against 0.00 for a pure singlet), and no energy is corrected for that."]}, "run_times": ["ωB97X-D3(BJ) relaxations of a neutral species, with its vibrations, and its single points in four functionals and with spin–orbit coupling, and its ions at that structure, its Hartree–Fock orbitals and its dipole in small fields, in PySCF (5 atoms): 1,155 s on 16 vCPUs (AMD EPYC).", "CCSD(T) in a quadruple-zeta basis, in PySCF, 12 runs (4 to 5 atoms): 222 to 2,114 s each on 16 vCPUs (AMD EPYC).", "search over the ions' shapes, conformers and spins, with the learned potential OrbMol-v2, 2 runs (4 to 5 atoms): 16 to 17 s each on 4 vCPUs (AMD EPYC).", "ωB97X-D3(BJ) relaxations of a cation, with its vibrations, and its single points in four functionals and with spin–orbit coupling, in PySCF (5 atoms): 1,211 s on 16 vCPUs (Intel Xeon).", "ωB97X-D3(BJ) relaxations of an anion, with its vibrations, and its single points in four functionals and with spin–orbit coupling, in PySCF (5 atoms): 761 s on 16 vCPUs (AMD EPYC).", "ωB97X-D3(BJ) relaxations of a neutral species, with its vibrations, and its single points in four functionals and with spin–orbit coupling, and its ions at that structure, its Hartree–Fock orbitals and its dipole in small fields, in PySCF (4 atoms): 1,401 s on 8 vCPUs (AMD EPYC).", "ωB97X-D3(BJ) relaxations of a cation, with its vibrations, and its single points in four functionals and with spin–orbit coupling, in PySCF (4 atoms): 820 s on 8 vCPUs (Intel Xeon).", "ωB97X-D3(BJ) relaxations of an anion, with its vibrations, and its single points in four functionals and with spin–orbit coupling, in PySCF (4 atoms): 1,814 s on 8 vCPUs (AMD EPYC).", "ωB97X-D3(BJ) relaxations of a neutral species, with its vibrations, and its single points in four functionals and with spin–orbit coupling, and its ions at that structure, its Hartree–Fock orbitals and its dipole in small fields, in PySCF (1 atoms): 43 s on 4 vCPUs (AMD EPYC).", "CCSD(T) in a quadruple-zeta basis, in PySCF, 3 runs (1 atoms): 11 to 45 s each on 4 vCPUs (AMD EPYC).", "ωB97X-D3(BJ) relaxations of a cation, with its vibrations, and its single points in four functionals and with spin–orbit coupling, in PySCF (1 atoms): 61 s on 4 vCPUs (AMD EPYC).", "ωB97X-D3(BJ) relaxations of an anion, with its vibrations, and its single points in four functionals and with spin–orbit coupling, in PySCF (1 atoms): 39 s on 4 vCPUs (AMD EPYC)."]}